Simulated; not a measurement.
{"formula": "LiPtBr4", "space_group": "P2_1/c", "property": "magnetic ground state among collinear orders", "method": {"name": "r²SCAN+rVV10", "program": "dft", "known_error": "On insulators without a U in our tests, it told rightly whether a magnet has a net moment or is an antiferromagnet in 124 of 135, missed measured ordered moments by 0.4 μB on average, and gave an order to 9 of 22 that really have none. Its competing phases and elements may have used any of our builds. Put on one zero, their energies agreed within 0.13 meV per atom in nine of ten, but about one magnetic run in fifty ended in another state."}, "notes": ["The moments are spins alone, and a site's is that within a sphere whose radius is about 0.4 of its atom's shortest bond.", "A label such as Br2 counts that element's sites, in the structure's order.", "The values with spin–orbit coupling rest on a further run, with no atom moved and the spins started along c. All the others leave it out.", "Without a U, the gap in r²SCAN+rVV10 of a compound with moments on an open d shell can be several times too narrow.", "The magnetic orders were compared without spin–orbit coupling, which is strong on Pt, and can change which is lowest."], "caution": "Some of these results are doubtful; see the notes after them.", "values": {"magnetic_order": "antiferromagnetic", "kind_of_order_is_decided_in_this_method": true, "net_moment_μB_per_formula_unit": 0.0, "site_moments_μB": {"Pt": [0.48, -0.48], "Br2": [0.13, -0.13]}, "with_spin_orbit": {"sizes_of_spin_moments_μB": {"Pt": 0.47}}, "without_it_on_the_same_k_points": {"sizes_of_spin_moments_μB": {"Pt": 0.48}}, "list_of_orders": [{"order": "the ground state's order (spins opposed in half of the Pt–Pt pairs at 3.85 Å, 1/4 at 6.41 Å and all at 6.48 Å)", "energy_meV_per_magnetic_atom": -10.3}, {"order": "spins opposed in none of the Pt–Pt pairs at 3.85 Å, none at 6.41 Å and all at 6.48 Å", "energy_meV_per_magnetic_atom": -1.4}, {"order": "spins opposed in none of the Pt–Pt pairs at 3.85 Å, all at 6.41 Å and all at 6.48 Å", "energy_meV_per_magnetic_atom": -1.3}, {"order": "spins opposed in none of the Pt–Pt pairs at 3.85 Å, half at 6.41 Å and all at 6.48 Å", "energy_meV_per_magnetic_atom": -1.2}, {"order": "parallel spins", "energy_meV_per_magnetic_atom": 0}, {"order": "spins opposed in all of the Pt–Pt pairs at 3.85 Å, half at 6.41 Å and none at 6.48 Å", "energy_meV_per_magnetic_atom": 8.6}]}, "structure": {"cell": {"a": 6.482, "b": 3.851, "c": 12.239, "beta": 101.48}, "sites": [["Li", "2a", 0, 0, 0], ["Pt", "2d", 0.5, 0, 0.5], ["Br", "4e", 0.1439, 0.0002, 0.3795], ["Br", "4e", 0.3872, 0.5543, 0.622]], "relaxed_in": "r²SCAN+rVV10", "starting_structure": "a calculated one from the Alexandria database"}, "ground_state": {"method": "r²SCAN+rVV10", "program": "dft", "energy_above_hull_meV_per_atom": 49}, "notes_on_the_results": {"notes": ["By their coarse meshes of k-points, the list's energies can be several meV off.", "Spins are opposed in half of the Pt–Pt pairs at 3.85 Å.", "This is the lowest state found from 15 collinear starts. The list's distances and energies, per Pt, are from rougher runs with fewer k-points, on the structure relaxed from parallel spins. With the two compared states relaxed and with the full k-points, this state lies 10.4 meV per Pt below parallel spins. The list leaves out further states, from +0.1 up."]}}